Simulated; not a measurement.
{"formula": "TaCo", "space_group": "Pnma", "property": "optical response and colour of a metal", "method": {"name": "r²SCAN", "program": "dft", "known_error": "In our tests on 21 metals, its reflectance near 633 nm missed the measured one by 4 percentage points in the median, but by 19 to 28 in copper, TiN and AuAl₂, and in an earlier test by 38 in VN."}, "notes": ["The spectrum is that of independent particles, without local fields or spin–orbit coupling. The free electrons' damping isn't calculated, but taken as 0.1 eV. The transitions between bands are smeared by 0.1 eV, and their lifetimes, which would smooth peaks and dips, are left out.", "A reflectance is a flat surface's at normal incidence, and the colour is that of its mirror reflection in daylight. They and ε are means over polarisations. The film is free-standing and has that mean ε, and the sunlight is AM1.5G. The sphere is far smaller than the wavelength, and a value for a range is a mean over photon energy.", "These are the figures of the magnetic order that is given, and can change much with that order. The plasma energy and colour can be far off if the moments are false.", "The lowest plasmon is taken as the first energy at which ε₁ rises through zero with an ε₂ under 2, or under 5 if that zero is sharp. The strongest peak of energy loss can lie far higher. Over 8 eV ε₁ often grazes zero, so the plasmon can be many eV wide, and another zero could have counted. Its energy hasn't been tested against measurement.", "The remaining notes are on the crystal's structure and ground state.", "r²SCAN puts the magnetic metals Cr, Fe and Co too low in energy beside many of their compounds, so one that has been made can seem unstable, most of all where that element is among its competing phases.", "r²SCAN can give a metal moments that are too large, or that the real one lacks, and can choose the wrong order."], "structure": {"cell": {"a": 5.403, "b": 4.128, "c": 5.1}, "sites": [["Ta", "4c", 0.1627, 0.25, 0.1316], ["Co", "4c", 0.06, 0.25, 0.6478]], "relaxed_in": "r²SCAN", "starting_structure": "a calculated one from the Alexandria database"}, "values": {"unscreened_plasma_energy_of_free_electrons_eV": 1.91, "least_unscreened_plasma_energy_over_polarisations_eV": 1.52, "polarisation_of_plasmon_and_onset": "along a", "lowest_plasmon_eV": 19.41, "interband_onset_eV": null, "reflectance_percent": {"450 nm": 54, "550 nm": 57, "633 nm": 56, "650 nm": 56}, "permittivity_at_633_nm": {"ε1": 9.5, "ε2": 30}, "interband_ε2": {"0.5 eV": 67, "0.75 eV": 43, "1 eV": 35, "1.25 eV": 32, "1.5 eV": 32, "2 eV": 30, "3 eV": 23, "5 eV": 15}, "colour_CIELAB": {"L*": 80, "a*": 0, "b*": 2, "C*": 2}, "sunlight_absorbed_by_an_opaque_piece_percent": 43, "daylight_through_a_10_nm_film_percent": 15, "width_of_hyperbolic_range_eV": 0.0, "absorption_of_a_small_sphere_in_water_um2_per_um3": {"400 to 700 nm": 9.3, "700 to 1350 nm": 3.3}, "mean_interband_ε2_from_800_to_2500_nm": 39}, "ground_state": {"method": "r²SCAN", "program": "dft", "energy_above_hull_meV_per_atom": 69, "magnetic_order": "antiferromagnetic"}, "notes_on_the_results": {"notes": ["The free electrons' plasma energy is 1.91 eV (2.1 along a, 1.5 along b and 2.0 along c). The plasmon is given for light polarised along a, where the crystal conducts best. That polarisation's ε₁ first rises through zero at 0.16 eV, but with an ε₂ of 195 that is too damped to count as a plasmon. The lowest zero that is sharp, or has little loss, is the plasmon at 19.41 eV.", "For light polarised along a, the ε₂ of the transitions between bands is already over 1 at 0.3 eV, the lowest energy that is looked at, so no onset is given. A clear window, in which it stays under 1 just above the plasmon, is looked for only where the plasmon lies under 5 eV.", "At 633 nm, depending on the polarisation, it reflects 54% along a, 56% along b and 59% along c, a contrast of 5 points.", "The absorption of a small sphere of it in water has no strong, clear peak between 0.5 and 5 eV, but rises to 37 μm² per μm³ by 5 eV. The sphere's plasmon needs ε₁ near −3.5 and a small ε₂.", "From 3.73 eV to 4.45 eV, ε₁ is negative for one polarisation and positive for another, and that is the widest of several such stretches. But to count as hyperbolic it has to be larger in size than ε₂ in both, and no such range is 0.05 eV wide. Within that stretch it comes nearest at 4.32 eV, where ε is 0.81 + 16i along a, −2.3 + 16i along b and 1.6 + 15i along c.", "The remaining notes are on the crystal's structure and ground state.", "The crystal lies 69 meV per atom above another structure of this formula, one built by analogy with a form of TaIr, in space group Pm-3m."]}, "run_times": {"this_property": ["r²SCAN single point with independent-particle optics (8 atoms, 756 k-points, 378-point k-mesh for the optics, 138 bands, k·p interpolation between the k-points, spin-polarised): 84 s on 16 vCPUs (AMD EPYC)."]}}